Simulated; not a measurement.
{"formula": "RhSi", "space_group": "Pnma", "property": "surface energy and work function", "of": {"face": "(0 0 1)", "termination": "Si, with Rh at 0.93 Å beneath it as cut"}, "method": {"name": "r²SCAN on a slab", "program": "our DFT code", "known_error": "In our r²SCAN tests, work functions were 0.2 eV too low on average and up to 0.7 (37 faces of 16 crystals), and five elements' mean surface energies within 21% of measurement; compounds' are untested."}, "notes": ["The surface stress is rough: in our test on one face of a metal, it went from 0.8 to 1.9 N/m with the mesh and the thickness.", "The cut breaks 23.4 Rh–Si (2.42 to 2.47 Å), 11.7 Rh–Rh (3.01 Å) and 11.7 Si–Si (2.66 Å) bonds per nm², for the two new faces together.", "The slab is bare and stoichiometric. A learned potential (PET-OMat) chose its cut and starting positions, from which r²SCAN relaxed it. A reconstruction may have been missed, and no other thickness was tried."], "caution": "The crystal's structure or ground state is in some doubt; see the notes after the results.", "values": {"surface_energy_J_per_m2": 2.26, "work_function_eV": 4.79, "tensile_surface_stress_averaged_over_directions_N_per_m": -0.8, "outer_atoms_move_out_from_slab_middle_A": {"Si": -0.22}}, "structure": {"cell": {"a": 5.545, "b": 3.089, "c": 6.379}, "sites": [["Rh", "4c", 0.0021, 0.25, 0.2026], ["Si", "4c", 0.1838, 0.25, 0.5568]], "relaxed_in": "r²SCAN", "starting_structure": "a calculated one from the Materials Project", "slab": {"atoms": 16, "thickness_A": 12.8, "surface_cell": {"a": 3.09, "b": 5.54, "gamma": 90.0}}}, "ground_state": {"method": "r²SCAN", "program": "our DFT code", "energy_above_hull_meV_per_atom": 0, "magnetic_order": "none"}, "notes_on_the_results": {"notes": ["The remaining notes are on the crystal's structure and ground state.", "Only estimates put some other structures of this formula higher, so one may still be lower. They rest partly on a stored DFT result in VASP's r²SCAN, shifted by a fit to the scale of our DFT code's r²SCAN, and partly on a structure that a learned potential relaxed, and DFT didn't."]}, "run_times": {"this_property": ["The learned potential PET-OMat, first guess at the structure, which DFT may not use (8 atoms): 10 s on 4 vCPUs (AMD EPYC).", "The learned potential PET-OMat, screening and relaxations of candidate slabs, 3 runs (at most 112 atoms): from 32 s (1 face) to 2.3 min (14 faces) on 16 vCPUs, summing to 3.5 min.", "Our DFT code, r²SCAN relaxation in a fixed cell (32 atoms, 42 k-points, cell with vacuum, 5 steps): 53 s on 4 vCPUs (AMD EPYC 9R45).", "Our DFT code, r²SCAN relaxation in a fixed cell, 2 runs (cell with vacuum): 16 s (16 atoms, 84 k-points, 6 steps) and 21 s (24 atoms, 60 k-points, 4 steps) on 16 vCPUs (AMD EPYC).", "Our DFT code, r²SCAN single point, 2 runs: 27 s (8 atoms, 1,920 k-points) and 2.2 min (32 atoms, 80 k-points, cell with vacuum) on 4 vCPUs.", "Our DFT code, r²SCAN single point, 4 runs: from 14 s (8 atoms, 1,980 k-points) to 23 s (24 atoms, 126 k-points, cell with vacuum) on 16 vCPUs (AMD EPYC), summing to 71 s.", "Together these used 99 vCPU-minutes.", "These runs were for 3 cuts of its faces together."]}}